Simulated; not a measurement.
{"formula": "BaRuB", "space_group": "P4/nmm", "property": "one free layer's structure and bands, and the energy to peel it off the crystal", "method": {"name": "r²SCAN+rVV10", "program": "our DFT code", "known_error": "Layers with moments or a Hubbard U are all but untested against measurement, and in our tests of r²SCAN+rVV10 on others its exfoliation energies lay within the wide scatter of measurements for three crystals and 35% under the one measurement for a fourth, and of gapless layers only graphene has been compared, whose work function it put 0.3 eV too low."}, "notes": ["The layer's values leave out spin–orbit coupling.", "The free layer keeps the order of spins that it has within the crystal, and no other was tried.", "r²SCAN can give a metal moments that the real one lacks, so the layer's may be false, and so may the bands that it has with them.", "The layer was relaxed with about 14 Å of vacuum between its images, keeping its symmetry, and wasn't tested for distortions or unstable vibrations. Its cell is converged to about 0.3% by its stress, with any steps made between relaxations in fixed cells.", "The space group and the ground state are the bulk crystal's, as are the sizes of the errors in the later notes, though their warnings about the method hold for the layer too.", "The remaining notes are on the crystal's structure and ground state.", "r²SCAN+rVV10 can give a metal moments that are too large, or that the real one lacks, and can choose the wrong order."], "caution": "Some of these results are doubtful; see the notes after them.", "structure": {"free_layer": {"layer_group_in_its_standard_setting": "p4/nmm", "cell": {"a": 4.027, "b": 4.027, "gamma": 90.0}, "columns": ["element", "x", "y", "height_Å", "moment_within_its_sphere_μB"], "atoms": [["Ba", 0.5, 0.5, -2.572, 0.1], ["Ba", 0.0, 0.0, 2.572, 0.1], ["Ru", 0.0, 0.5, 0.0, 0.1], ["Ru", 0.5, 0.0, 0.0, 0.1], ["B", 0.0, 0.0, -0.638, 0.01], ["B", 0.5, 0.5, 0.638, 0.01]], "relaxed_in": "r²SCAN+rVV10"}, "bulk_crystal": {"origin_choice": 2, "cell": {"a": 4.048, "c": 9.238}, "sites": [["Ba", "2c", 0.25, 0.25, 0.2788], ["Ru", "2a", 0.75, 0.25, 0], ["B", "2c", 0.25, 0.25, 0.9347]], "relaxed_in": "r²SCAN+rVV10", "starting_structure": "a calculated one from the Alexandria database"}}, "values": {"exfoliation_energy_meV_per_Å2": 40.8, "exfoliation_energy_meV_per_atom": 111, "layer_band_gap_eV": 0.0, "layer_states_at_fermi_level_per_eV_per_atom": 0.7, "layer_work_function_eV": 2.85, "layer_magnetic_order": "ferromagnetic", "layer_net_moment_μB_per_formula_unit": 0.81, "layer_thickness_between_outermost_nuclei_Å": 5.14, "layer_strain_when_freed_percent": -0.5, "layer_spacing_in_the_crystal_Å": 9.24, "shortest_contact_between_layers_Å": 4.99}, "ground_state": {"method": "r²SCAN+rVV10", "program": "our DFT code", "energy_above_hull_meV_per_atom": 0, "magnetic_order": "ferromagnetic", "kind_of_order_is_decided_in_this_method": false}, "repeats": [{"of": "the peeling of one layer", "report": ["VASP repeated the free layer in r²SCAN+rVV10, with its atoms where our DFT code left them, and our DFT code's figures are in brackets: it has no gap either, its highest filled level lies 2.85 eV below the vacuum's (2.85), its net moment is 10.1 μB per nm² (10.0) and the exfoliation energy is 40.8 meV/Å² (40.8)."]}], "notes_on_the_results": {"notes": ["Those differ slightly, which adds to the error of any difference between the runs, and can by itself fail a check.", "The shortest contact between the crystal's layers is Ba–Ba, which may be partly a chemical bond, unlike those in the van der Waals crystals of our tests.", "The remaining notes are on the crystal's structure and ground state.", "The magnetic order is undecided, since a rougher run with opposed spins, which are slight within the atomic spheres, ended near or below parallel spins and wasn't followed up."]}, "run_times": {"this_property": ["Our DFT code, r²SCAN+rVV10 single point, 2 runs (6 atoms, 1,568 k-points, spin-polarised): 45 to 71 s each on 4 vCPUs (Intel Xeon 6975P-C).", "Our DFT code, r²SCAN+rVV10 single point, 2 runs (6 atoms, 196 k-points, spin-polarised, cell with vacuum): 70 to 75 s each on 4 vCPUs.", "Our DFT code, r²SCAN+rVV10 relaxation in a fixed cell, 3 runs (6 atoms, 196 k-points, spin-polarised, cell with vacuum, 4 steps): 1.7 to 3.2 min each on 4 vCPUs, summing to 8.0 min.", "Our DFT code, r²SCAN+rVV10 single point with band energies (6 atoms, 196 k-points, bands at 96 k-points, spin-polarised, cell with vacuum): 35 s on 16 vCPUs (AMD EPYC).", "Together these used 59 vCPU-minutes."]}}